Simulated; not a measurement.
{"formula": "Zn4InGa", "space_group": "F-43m", "property": "Bader charges", "method": {"name": "r²SCAN, with Bader's analysis of the density", "program": "our DFT code", "known_error": "In our tests on over 100 crystals, our DFT code's and VASP's mean charges of an element differed by 0.01 e in the median, and by about 0.3 e at most, in perchlorates, where our DFT code's match a calculation with all the electrons."}, "notes": ["A Bader charge is not an oxidation state: in a salt it's usually smaller, and in an alloy it also counts how the atoms share the space.", "Our own script averages the atoms' charges, and gives any maximum of the density on a bond between two like atoms of a non-metal or metalloid to those atoms.", "Electrons between the atoms, as in an electride, count as an atom's unless the density has a maximum there."], "structure": {"cell": {"a": 7.423}, "sites": [["Zn", "16e", 0.6246, 0.6246, 0.6246], ["In", "4a", 0, 0, 0], ["Ga", "4c", 0.25, 0.25, 0.25]], "relaxed_in": "r²SCAN", "starting_structure": "a calculated one from the Alexandria database"}, "values": {"mean_charges_e": {"Zn": -0.03, "In": 0.18, "Ga": -0.05}, "mean_basin_volumes_Å3": {"Zn": 15.4, "In": 21.3, "Ga": 19.5}}, "ground_state": {"method": "r²SCAN", "program": "our DFT code", "energy_above_hull_meV_per_atom": 120, "magnetic_order": "none"}, "run_times": {"this_property": ["Our DFT code, r²SCAN single point with Bader charges (6 atoms, 1,024 k-points): 12 s on 4 vCPUs (AMD EPYC)."]}}